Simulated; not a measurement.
{"material": "amorphous SiO₂/largely crystalline HfO₂ with an oxide layer of 50% Sr and 50% Ta", "family": "dipole layers between amorphous silica and largely crystalline hafnia", "design": {"dopant": "Ta", "codopant": "Sr", "share": 50}, "added_cations_1e14_per_cm2": {"Sr": 3.63, "Ta": 3.63}, "method": "Learned potentials made this structure. NEP89 quenched the two films, and PET-MAD relaxed them, and then, with every mass set to 25 u, melted the middle of the stack at 5000 K, held it at 3200 K for 4.5 ps, cooled it to 1400 K in 9 ps and then to 100 K, and relaxed it. r²SCAN at 500 eV (PAW, Γ point, dipole correction) then relaxed it for up to 12 steps, towards 0.12 eV/Å. Atoms tagged 0 stayed where the potentials put them, and those tagged 2 moved as one body. The undoped stacks' and crystalline oxides' values were calculated beforehand in the DFT code, with the same PAW files. A threshold shift is the vacuum step of a blank, which is the same stack with a layer of HfO₂, less this stack's.", "check_against_measurements": "This method missed its check: for six elements, differences between mean shifts were 0.32 V off, where 0.25 was allowed and predicting no change gives 0.44. That supports a large change's direction, and not its size. The other quantities are unchecked. Measured with Sr alone, in other stacks: the most negative of five caps of unknown dose (Kirsch et al., Applied Physics Letters, 2008), whose shifts were 0.25 to 0.6 V in size (Sivasubramani et al., VLSI Symposium 2007).", "limits": "There is no silicon channel, gate metal or fixed charge, and the layer was put at the interface by hand. The potentials have no explicit long-range electrostatics. PET-MAD's energies favour large dipoles more than r²SCAN's do, so it probably exaggerates differences between layers. The slab's free faces can set its gap. The melt's height is fixed by an assumed volume for each oxide, which the added thickness mostly repeats.", "note": "This is one small glass. Its step scatters from glass to glass by 0.6 to 1.2 V, depending on the layer, so only the mean of many is a prediction. A state's shares are as the DFT code divides it among the atoms, and another division would give other shares.", "zero_of_the_shifts": "The blank only adds HfO₂ to HfO₂, which should shift nothing, yet its vacuum step lies 0.26 ± 0.05 V from that of the stack with no layer, for an unknown cause. So the zero of these shifts is unsure by about that much, and those from the blank were mostly more negative than the measured ones.", "threshold_shift_of_all_cells_V": {"mean": -0.627, "standard_error": 0.074, "cells": 128, "mean_from_the_stack_with_no_layer": -0.362}, "r2SCAN": {"vacuum_step_hafnia_less_silica_eV": -0.848, "slab_gap_eV": 4.271, "highest_filled_state_shares": {"Si": 0.0, "O": 0.95, "Hf": 0.05, "Sr": 0.0, "Ta": 0.0}, "lowest_empty_state_shares": {"Si": 0.02, "O": 0.38, "Hf": 0.13, "Sr": 0.01, "Ta": 0.47}, "threshold_shift_V": -1.018, "largest_force_left_eV_per_angstrom": 0.101, "dopants": {"Sr": {"effective_coordination_number": 4.98, "oxygen_bond_angstrom": 2.511, "share_of_its_oxygens_on_Si": 0.44, "share_of_its_oxygens_on_Hf": 0.39}, "Ta": {"effective_coordination_number": 4.35, "oxygen_bond_angstrom": 1.896, "share_of_its_oxygens_on_Si": 0.45, "share_of_its_oxygens_on_Hf": 0.4}}, "Si_O_Si_bridges": 42, "oxygens_on_one_Si": 12, "O_O_bonds": 0}, "structure_from_the_learned_potentials": {"cell_angstrom": [10.5, 10.5, 29.0], "elements": "Si O O O O Si O Si O O O O O O O O Si O O O O Si Si O Si Si Si Si O O O O O O O O O Si O O O Si Si O O O Si O Si Si Si Si O O Si O O O O O O O Si Si O O Si Si O Si O O O O O O O Hf O O O O O O Hf Hf Hf Hf Hf Hf Hf O O Hf Hf Hf Hf Hf Hf Hf Hf Hf Hf O O O O O Hf O O O Hf O O Hf O O O O O O O O O O O O O Hf O O Hf O O O O O Hf O O O O O O O O Sr O O O O O O Ta O O Ta O O Sr O Ta Ta Sr Sr", "tags": "0000011001100101111111111000100010000001101111100111010010010100111111102211121211121211122221211111122122122111212211122212221222112222111221121111111111111111111111", "positions_angstrom": [[9.438, 1.567, 7.186], [3.667, 6.087, 7.346], [10.252, 8.343, 5.566], [7.912, 2.169, 7.339], [0.241, 3.894, 8.467], [10.108, 9.248, 11.718], [2.821, 4.375, 14.666], [0.986, 3.529, 7.094], [6.335, 0.138, 7.101], [7.16, 5.577, 11.31], [4.458, 0.282, 10.58], [3.45, 8.221, 8.869], [4.907, 9.695, 5.209], [1.37, 1.926, 10.654], [9.073, 8.654, 8.065], [9.686, 5.418, 12.568], [0.793, 5.332, 12.14], [6.098, 2.166, 11.573], [0.805, 5.656, 10.532], [2.09, 6.536, 15.981], [1.032, 9.28, 12.553], [6.37, 6.897, 10.732], [7.122, 2.119, 12.776], [3.124, 9.689, 14.069], [10.198, 4.985, 9.51], [6.342, 1.71, 7.456], [2.511, 9.424, 8.279], [1.383, 8.343, 5.769], [8.944, 8.949, 12.805], [2.467, 2.821, 7.216], [5.47, 8.047, 7.149], [5.261, 2.635, 6.64], [8.023, 3.471, 12.727], [9.355, 0.16, 6.406], [1.267, 4.969, 6.42], [10.402, 2.577, 6.33], [9.43, 6.233, 8.806], [3.481, 10.419, 5.621], [10.253, 1.352, 8.58], [1.7, 10.166, 9.451], [5.344, 6.606, 9.444], [2.72, 5.62, 6.099], [2.579, 5.988, 14.514], [9.142, 4.135, 10.406], [5.835, 1.95, 8.994], [5.582, 7.573, 11.978], [2.479, 2.662, 11.594], [7.583, 8.795, 5.82], [6.082, 9.27, 6.285], [5.023, 1.743, 10.408], [1.547, 9.917, 14.023], [9.021, 7.706, 9.366], [2.229, 6.995, 5.335], [10.012, 0.131, 10.887], [9.071, 9.065, 6.476], [2.196, 9.582, 5.05], [8.682, 10.174, 15.145], [1.453, 8.596, 7.375], [3.56, 4.339, 5.433], [7.549, 7.794, 10.031], [3.37, 10.364, 7.261], [10.074, 8.114, 10.555], [4.518, 7.212, 8.158], [3.714, 2.834, 6.119], [8.013, 0.769, 12.76], [7.223, 6.533, 14.155], [7.984, 9.944, 13.678], [8.427, 4.679, 11.752], [5.475, 0.564, 20.168], [0.566, 0.804, 9.86], [3.795, 2.866, 10.663], [3.457, 1.497, 5.19], [0.255, 9.781, 21.923], [3.76, 2.007, 22.131], [9.012, 5.822, 20.065], [6.487, 9.372, 13.97], [5.395, 8.578, 20.166], [7.258, 0.534, 23.512], [7.262, 6.112, 18.187], [7.254, 9.78, 21.925], [3.843, 3.444, 18.381], [9.073, 7.787, 16.517], [2.063, 3.411, 20.249], [5.506, 6.941, 23.943], [7.246, 4.753, 19.801], [3.758, 0.533, 23.51], [8.959, 2.02, 18.559], [7.252, 10.002, 19.827], [2.015, 7.054, 17.988], [2.006, 8.372, 22.408], [9.007, 3.125, 22.427], [9.005, 4.499, 23.896], [2.008, 1.684, 23.947], [8.951, 7.228, 18.581], [5.507, 8.371, 22.407], [0.254, 9.846, 19.76], [2.182, 2.22, 18.43], [5.501, 2.02, 18.773], [5.55, 7.4, 18.436], [3.777, 4.854, 19.844], [3.659, 9.879, 19.77], [7.256, 5.791, 23.522], [3.756, 5.792, 23.521], [3.645, 8.605, 18.139], [9.006, 6.94, 23.942], [5.505, 9.746, 23.874], [0.904, 0.872, 14.292], [2.004, 4.499, 23.896], [5.508, 3.123, 22.428], [3.826, 0.829, 18.282], [6.99, 4.434, 15.735], [1.783, 0.655, 19.651], [0.256, 5.79, 23.52], [3.92, 6.075, 18.066], [3.755, 4.531, 21.942], [0.257, 0.534, 23.511], [9.062, 0.586, 20.05], [7.186, 0.862, 18.299], [0.445, 8.508, 18.121], [0.256, 4.532, 21.941], [5.506, 4.499, 23.896], [7.257, 4.533, 21.941], [1.985, 8.675, 20.293], [0.257, 2.01, 22.132], [9.009, 9.744, 23.875], [2.005, 6.94, 23.941], [5.423, 2.117, 16.662], [3.757, 7.255, 22.126], [0.256, 7.254, 22.124], [9.007, 8.37, 22.408], [9.078, 8.534, 20.206], [8.973, 3.338, 20.226], [2.009, 3.123, 22.427], [9.008, 1.683, 23.949], [7.256, 7.254, 22.125], [7.259, 2.009, 22.133], [0.297, 3.07, 18.402], [5.529, 3.401, 20.315], [0.246, 4.657, 19.745], [5.51, 1.684, 23.95], [2.008, 9.746, 23.876], [5.53, 5.938, 19.99], [7.263, 8.624, 18.377], [3.752, 9.78, 21.923], [0.197, 3.647, 14.689], [0.09, 5.944, 18.065], [1.994, 5.897, 19.702], [3.548, 9.001, 11.607], [6.524, 2.058, 14.279], [8.852, 2.312, 16.5], [1.531, 6.29, 13.253], [4.062, 6.562, 14.134], [5.527, 7.77, 16.112], [10.074, 0.271, 17.759], [7.116, 2.667, 16.0], [7.2, 3.34, 18.295], [2.813, 2.028, 13.037], [9.914, 9.433, 16.392], [2.251, 2.189, 16.358], [0.858, 9.058, 15.274], [4.418, 10.26, 16.075], [1.605, 3.945, 12.168], [5.791, 7.542, 14.241], [1.689, 2.665, 14.612], [9.196, 5.509, 15.276], [4.576, 4.593, 16.285]]}, "structure_after_r2SCAN": {"cell_angstrom": [10.5, 10.5, 29.0], "elements": "Si O O O O Si O Si O O O O O O O O Si O O O O Si Si O Si Si Si Si O O O O O O O O O Si O O O Si Si O O O Si O Si Si Si Si O O Si O O O O O O O Si Si O O Si Si O Si O O O O O O O Hf O O O O O O Hf Hf Hf Hf Hf Hf Hf O O Hf Hf Hf Hf Hf Hf Hf Hf Hf Hf O O O O O Hf O O O Hf O O Hf O O O O O O O O O O O O O Hf O O Hf O O O O O Hf O O O O O O O O Sr O O O O O O Ta O O Ta O O Sr O Ta Ta Sr Sr", "tags": "0000011001100101111111111000100010000001101111100111010010010100111111102211121211121211122221211111122122122111212211122212221222112222111221121111111111111111111111", "positions_angstrom": [[9.438, 1.567, 7.186], [3.667, 6.087, 7.346], [10.252, 8.343, 5.566], [7.912, 2.169, 7.339], [0.241, 3.894, 8.467], [10.144, 9.175, 11.635], [2.709, 4.293, 14.523], [0.986, 3.529, 7.094], [6.335, 0.138, 7.101], [7.1, 5.438, 11.19], [4.314, 0.268, 10.351], [3.45, 8.221, 8.869], [4.907, 9.695, 5.209], [1.348, 1.917, 10.591], [9.073, 8.654, 8.065], [9.602, 5.276, 12.489], [0.716, 5.246, 12.09], [5.946, 2.027, 11.533], [0.76, 5.612, 10.504], [2.059, 6.48, 15.825], [1.096, 9.152, 12.389], [6.373, 6.795, 10.653], [7.06, 1.928, 12.637], [3.149, 9.611, 13.902], [10.157, 4.963, 9.486], [6.342, 1.71, 7.456], [2.511, 9.424, 8.279], [1.383, 8.343, 5.769], [8.984, 8.82, 12.705], [2.467, 2.821, 7.216], [5.47, 8.047, 7.149], [5.261, 2.635, 6.64], [7.952, 3.285, 12.571], [9.355, 0.16, 6.406], [1.267, 4.969, 6.42], [10.402, 2.577, 6.33], [9.43, 6.233, 8.806], [3.481, 10.419, 5.621], [10.253, 1.352, 8.58], [1.67, 10.137, 9.435], [5.347, 6.539, 9.384], [2.72, 5.62, 6.099], [2.52, 5.909, 14.382], [9.095, 4.056, 10.309], [5.852, 1.959, 8.976], [5.564, 7.47, 11.876], [2.479, 2.648, 11.484], [7.583, 8.795, 5.82], [6.082, 9.27, 6.285], [4.934, 1.715, 10.299], [1.57, 9.813, 13.846], [9.01, 7.689, 9.339], [2.229, 6.995, 5.335], [10.009, 0.09, 10.868], [9.071, 9.065, 6.476], [2.196, 9.582, 5.05], [8.644, 10.05, 14.983], [1.453, 8.596, 7.375], [3.56, 4.339, 5.433], [7.546, 7.742, 10.02], [3.37, 10.364, 7.261], [10.108, 8.073, 10.465], [4.518, 7.212, 8.158], [3.714, 2.834, 6.119], [7.921, 0.564, 12.529], [7.181, 6.274, 13.916], [7.956, 9.79, 13.523], [8.356, 4.54, 11.66], [5.433, 0.264, 19.865], [0.552, 0.773, 9.843], [3.758, 2.883, 10.517], [3.457, 1.497, 5.19], [0.211, 9.451, 21.605], [3.715, 1.677, 21.814], [8.965, 5.54, 19.776], [6.483, 9.16, 13.83], [5.366, 8.278, 19.86], [7.214, 0.205, 23.194], [7.244, 5.824, 17.879], [7.21, 9.45, 21.607], [3.792, 3.159, 18.11], [9.059, 7.552, 16.221], [2.028, 3.103, 19.955], [5.462, 6.612, 23.625], [7.211, 4.47, 19.504], [3.713, 0.203, 23.193], [8.942, 1.746, 18.284], [7.212, 9.717, 19.522], [2.001, 6.869, 17.852], [1.962, 8.042, 22.09], [8.963, 2.795, 22.11], [8.96, 4.169, 23.579], [1.963, 1.355, 23.629], [8.917, 6.951, 18.292], [5.462, 8.041, 22.09], [0.203, 9.578, 19.475], [2.132, 1.934, 18.184], [5.442, 1.736, 18.494], [5.528, 7.111, 18.137], [3.745, 4.565, 19.559], [3.621, 9.595, 19.468], [7.211, 5.461, 23.204], [3.712, 5.462, 23.204], [3.637, 8.352, 17.845], [8.961, 6.61, 23.625], [5.461, 9.416, 23.557], [0.884, 0.758, 14.014], [1.96, 4.169, 23.578], [5.463, 2.793, 22.11], [3.771, 0.557, 17.997], [6.926, 4.187, 15.474], [1.765, 0.344, 19.409], [0.212, 5.461, 23.203], [3.868, 5.808, 17.815], [3.71, 4.201, 21.624], [0.213, 0.205, 23.193], [9.009, 0.301, 19.766], [7.146, 0.591, 17.986], [0.359, 8.264, 17.846], [0.211, 4.203, 21.623], [5.462, 4.17, 23.578], [7.212, 4.203, 21.624], [1.948, 8.315, 19.925], [0.212, 1.68, 21.814], [8.965, 9.414, 23.558], [1.961, 6.611, 23.623], [5.358, 1.882, 16.412], [3.712, 6.925, 21.808], [0.211, 6.924, 21.806], [8.962, 8.04, 22.09], [9.036, 8.245, 19.907], [8.915, 3.049, 19.925], [1.964, 2.794, 22.11], [8.963, 1.354, 23.632], [7.212, 6.924, 21.807], [7.214, 1.679, 21.815], [0.257, 2.805, 18.141], [5.493, 3.105, 20.016], [0.207, 4.388, 19.455], [5.465, 1.354, 23.632], [1.963, 9.416, 23.558], [5.51, 5.638, 19.691], [7.241, 8.352, 18.074], [3.707, 9.45, 21.605], [0.11, 3.484, 14.459], [0.063, 5.69, 17.804], [1.955, 5.59, 19.467], [3.588, 8.96, 11.5], [6.504, 1.772, 14.139], [8.865, 2.121, 16.249], [1.424, 6.229, 13.179], [4.0, 6.434, 13.927], [5.529, 7.502, 15.921], [10.102, 0.059, 17.511], [7.098, 2.445, 15.841], [7.144, 3.063, 17.989], [2.875, 1.983, 12.892], [9.896, 9.206, 16.156], [2.192, 2.038, 16.12], [0.862, 8.938, 15.052], [4.52, 10.038, 15.832], [1.577, 3.888, 12.098], [5.783, 7.32, 14.044], [1.628, 2.552, 14.402], [9.131, 5.276, 15.136], [4.511, 4.297, 16.03]]}, "run_times": ["melt and quench of 2 cells with the learned potential PET-MAD, 64 runs (166 atoms): 3,141 to 6,192 s each on 4 vCPUs (AMD EPYC).", "r²SCAN relaxation, 128 runs (166 atoms): 117 to 1,399 s each on 16 vCPUs (AMD EPYC, Intel Xeon).", "HSE06 single point, 4 runs (166 atoms): 472 to 750 s each on 16 vCPUs (AMD EPYC, Intel Xeon)."]}